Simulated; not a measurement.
{"formula": "Co3Ni", "space_group": "P4/mmm", "property": "electric field gradients and quadrupole couplings", "method": {"name": "r²SCAN", "program": "our DFT code", "known_error": "In our tests on 74 crystals, none a known magnet or with a U, 83 quadrupole couplings lay typically 10% from the measured ones, but small ones can be far off, and in four salts with nearly degenerate d orbitals Fe's Mössbauer splittings were mostly 1.6 to 3 times too large."}, "notes": ["The gradients are for atoms at rest. Vzz is the tensor's principal value of largest size. A coupling is the size of eQVzz/h, for the isotope's tabulated quadrupole moment Q (Stone, IAEA, INDC(NDS)-0833, 2021). A site's number counts its element's sites in the structure's order.", "The gradient at Ni is less sure than the known error says. In our repeats of gradients over 0.3 × 10²¹ V/m² that passed our other checks, our DFT code's and VASP's sizes differed by over a quarter at 17 of 48 sites of Ni and 12 of 44 of Ir, against 4% of all others.", "The gradients are those of the magnetic state, whose order, uneven filling of the orbitals or slight distortion can give a site a gradient or an asymmetry that the structure's symmetry forbids. Where it makes a site's atoms differ, the largest is given. An NQR line leaves out the hyperfine field of that order, which would split it.", "The remaining notes are on the crystal's structure and ground state.", "r²SCAN puts the magnetic metals Cr, Fe and Co too low in energy beside many of their compounds, so one that has been made can seem unstable, most of all where that element is among its competing phases.", "r²SCAN can give a metal moments that are too large, or that the real one lacks, and can choose the wrong order."], "caution": "Some of these results are doubtful; see the notes after them.", "values": {"sites": {"Co1": {"Vzz_1e21_V_per_m2": 0.0}, "Co2": {"Vzz_1e21_V_per_m2": 0.58, "asymmetry": 0.0, "Vzz_axis": "along c", "isotope": "59Co", "quadrupole_coupling_size_MHz": 5.85, "highest_NQR_line_MHz": 1.25}, "Ni": {"Vzz_1e21_V_per_m2": -0.67, "asymmetry": 0.0, "isotope": "61Ni", "quadrupole_coupling_size_MHz": 2.61, "highest_NQR_line_MHz": 1.31}}}, "structure": {"cell": {"a": 2.469, "c": 7.039}, "sites": [["Co", "1a", 0, 0, 0], ["Co", "2h", 0.5, 0.5, 0.2487], ["Ni", "1b", 0, 0, 0.5]], "relaxed_in": "r²SCAN", "starting_structure": "a calculated one from the Alexandria database"}, "ground_state": {"method": "r²SCAN", "program": "our DFT code", "energy_above_hull_meV_per_atom": 27, "magnetic_order": "ferromagnetic"}, "notes_on_the_results": {"notes": ["By Löwdin's projections, Co2's d orbitals hold 7.74 electrons, and dxy + dx²−y² − (dxz + dyz)/2 − dz² is +0.02, with z along the axis of Vzz. These counts move charge from anions to cations, so they compare only between sites with like neighbours, and to about 0.03 electron. A positive imbalance makes Vzz more positive, but uneven p orbitals, which aren't counted, often outweigh it.", "At Co1, Vzz is under 0.005 in size, and is counted as zero.", "At Ni, a coarser mesh of k-points may change the gradient by up to a quarter, or by 0.04 × 10²¹ V/m² where it is small.", "The remaining notes are on the crystal's structure and ground state.", "The crystal lies 27 meV per atom above another structure of this formula, one from the Materials Project in space group P6_3/mmc."]}, "run_times": {"this_property": ["Our DFT code, r²SCAN single point with electric field gradients, 2 runs (4 atoms, spin-polarised): 77 s (9,216 k-points) and 2.2 min (22,528 k-points) on 16 vCPUs (Intel Xeon).", "Our DFT code, r²SCAN single point (4 atoms, 4,800 k-points, spin-polarised): 2.8 min on 4 vCPUs (Intel Xeon).", "Together these used 67 vCPU-minutes."]}}